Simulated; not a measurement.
{"step": "N–H + H on an anion → bare N + H₂, in a cell of charge +1", "site": "a dangling bond on N, backed by three Ga", "place": "1.1 Å into the GaN from interface 2, the N face, (000-1), of GaN under HfO₂", "stack": "HfO₂ on GaN(0001)", "series": ["the step X–H + H on an anion → bare X + H₂, in a cell of charge +1 (X is the site's own atom), at the dangling bonds in a stack of HfO₂ on GaN(0001)"], "model": "The clean cell has 263 atoms and is 11.5 × 11.5 Å in the plane. It repeats 13 Å of GaN and 10 Å of amorphous HfO₂, with no vacuum. The cell is a periodic stack of 13 Å of GaN(0001), at its own r²SCAN lattice in the plane, and 10 Å of amorphous HfO₂, of about 9.7 g/cm³. The channel's two faces have 14 Ga–O, 12 N–Hf, 3 N–H and 1 Ga–H bonds. The film has just enough oxygen to close every shell. The learned potentials NEP89 and PET-MAD melted the film and cooled it over about 110 ps, with restraints that kept the faces' chosen bonds, the layers and a small dipole, and kept it from crystallising. It was chosen from several such quenches for a clean gap and a weak field in the channel, in r²SCAN. r²SCAN made and undid 12 defects in it, to let it settle, and relaxed its atoms and its period. A real interface has many local structures, and this is only one model.", "method": "Plane-wave PAW DFT in our DFT code, with waves that fade out about a cutoff of 510 eV and end at 561, the one k-point (¼, ¼, ¼) and 0.01 eV of Gaussian smearing. A model of springs sketched routes for this step, with its possible partners and the sides from which they meet. A learned potential followed those, and proposed 3 routes. The meta-GGA r²SCAN took a single point at each one's top, and relaxed the ends of each, with all atoms free in a fixed lattice. It ran a climbing-image nudged elastic band of five inner images on 1 of them. The screened hybrid HSE06 then relaxed that route's ends and band again. The values in the double range-separated hybrid HISS are single points on HSE06's structures. A charge's periodic images are removed by this study's own solution of Komsa and Pasquarello's model for layered dielectrics. A band edge is the bulk's in the same functional, lined up by the potential in its layer. Every functional's start, top and end were solved with a search for lower electronic states. This is one step at one site of one model, and another mechanism can be lower. The energies have no vibrations, tunnelling or temperature.", "known_errors": "Against 10 measured activation energies of H₂'s reaction with dangling bonds and of the H's loss, with zero-point terms, HSE06 was 0.35 eV off on average (16% of their size). That missed our marks, but beat predicting no change between like cases. The others' mean misses were: HISS 0.36 eV (17%), r²SCAN 0.39 eV (18%). At the Si and Ge of a channel, its barriers counted from H₂ in the gas were on average 0.33 eV too low (21%), and its energies to free an H atom 0.48 eV too high (18%). Some of the measured barriers count from H₂ dissolved in the oxide, which could move that first error by 0.1 eV (6%) either way. Those are all in Si, SiGe, SiC or SiO₂, and no other material's, passivant's or step's energy was checked. This stack's HSE06 barrier for holes from GaN into amorphous HfO₂, at its (0001) face, is 0.45 eV (75%) over the median of 5 laboratories' measurements, which span 1.1 eV. This stack's HSE06 barrier for holes from GaN into amorphous HfO₂, at its (000-1) face, is 0.71 eV (51%) under one laboratory's measurement. In 162 cases drawn at random, a wider search from another seed found a top over 0.1 eV lower in r²SCAN for 11, by up to 1.05 eV (65% of its barrier). In 124 cases, VASP's r²SCAN barrier on the same structures differed by 0.01 eV on average (0.9%). A site alone was relaxed once from the clean stack's structure, with no search for lower forms. ", "notes": ["In HSE06 the step between the relaxed ends differs from its name, as N15–N45 also forms.", "In HSE06 and r²SCAN the end reacted as it relaxed, so it was relaxed again with N15–H264 and O242–H265 held apart, at about a learned potential's distance. It is no minimum, and energies that count from it depend on that distance.", "In HSE06 an atom over 5 Å away moves by over 0.4 Å between the ends, so the energies may include a change in the stack itself.", "In HSE06 the path from the end has to climb at least 1.23 eV out of a well past the top, which is more than its barrier. So no rate is given that way.", "In HSE06 the path passes a well of at least 1.23 eV, so it is more than one step, and only one of its tops was climbed.", "In r²SCAN the program warned that the band's barrier is doubtful.", "In r²SCAN no point of the path is higher than its end, which stands for the top.", "The two paths differ in whether Ga30–N45, N15–N45, Ga30–O258, Hf226–O262 and O240–Hf263 change, so some of the functionals' spread may come from that.", "In HSE06 and HISS the top is lower with more unpaired spins than the path had, and has that state's energy, without a relaxation of its own.", "In HSE06, HISS and r²SCAN the end has a hole in the stack's own bands, or on atoms further from the site. Its energy then may depend on this thin cell, so no barrier or reaction energy uses it.", "In r²SCAN the top has a hole in the stack's own bands, or on atoms further from the site. Its energy then may depend on this thin cell, so no barrier or reaction energy uses it."], "conventions": "The reaction energy is the end's less the start's. Each is this route's own local minimum, with the reactants or the products side by side, and their lowest form can lie well under it. Atoms keep their numbers in the clean stack, but for added ones and the site's own H, which follow those, and z runs across the layers. Each near atom is given in one periodic image, so a bond may cross the cell's edge. An IAO charge is an atom's charge in our DFT code's intrinsic atomic orbitals. This thin cell's gap is wider than the bulk's, so it can hold a carrier on atoms that it would leave in a thick layer.", "bonds_in_HSE06": {"broken": ["N10–H265", "N15–H264", "Ga30–N45", "Hf184–O186", "Hf226–O233", "Hf230–O237"], "formed": ["N10–Hf230", "N15–N45", "Ga30–O258", "O169–Hf252", "Hf178–O186", "Hf215–O254", "Hf226–O262", "O240–Hf263", "H264–H265"]}, "barrier_eV": {"HSE06": 5.63, "HISS": 5.98}, "eV over the neutral dangling bond alone, H₂ in the gas and a hole at the valence edge of GaN": {"start": {"HSE06": -4.54, "HISS": -5.16, "r²SCAN": -3.74}, "top": {"HSE06": 1.09, "HISS": 0.82}}, "agreement_of_the_functionals": {"spread_of_the_barrier": "0.35 eV, or 6% of HSE06's barrier"}, "paths": {"HSE06": {"note": "These energies are of the electronic state that the band followed. With the atoms unmoved, the search for lower states lowered the top by 0.22 eV. Only the start, top and end were searched.", "distance_along_it_angstrom": [0.0, 1.8, 3.57, 5.46, 6.21, 7.92, 8.87], "uncorrected_energy_eV": [0.0, 0.32, 1.91, 0.68, 0.84, 5.89, 5.14], "lengths_angstrom": {"N10–Hf230": [3.2, 2.7, 2.32, 2.43, 2.39, 2.44, 2.47], "N10–H265": [1.02, 1.02, 1.84, 3.14, 2.9, 2.58, 2.65], "N15–N45": [3.0, 3.01, 3.0, 3.03, 3.01, 2.58, 1.62], "N15–H264": [1.01, 1.01, 1.01, 1.01, 1.01, 1.45, 2.04], "Ga30–N45": [1.99, 2.0, 1.99, 1.99, 2.01, 2.8, 2.7], "Ga30–O258": [3.19, 3.11, 3.1, 3.1, 3.01, 2.06, 2.0], "O169–Hf252": [3.05, 2.36, 2.29, 2.27, 2.25, 2.23, 2.22], "Hf178–O186": [3.29, 2.58, 2.51, 2.61, 2.54, 2.52, 2.47], "Hf184–O186": [2.51, 3.01, 3.02, 3.08, 3.07, 3.09, 3.1], "Hf215–O254": [2.93, 2.27, 2.22, 2.3, 2.29, 2.31, 2.31], "Hf226–O233": [2.54, 2.55, 2.45, 2.94, 2.88, 2.91, 2.85], "Hf226–O262": [3.1, 2.99, 2.98, 2.94, 2.88, 2.84, 2.77], "Hf230–O237": [2.21, 3.15, 3.4, 3.1, 3.18, 3.15, 3.18], "O240–Hf263": [2.9, 2.51, 2.49, 2.62, 2.46, 2.3, 2.29], "O242–H265": [3.7, 3.19, 1.05, 1.01, 0.97, 2.23, 2.21], "H264–H265": [3.19, 2.8, 2.35, 2.73, 2.3, 0.82, 0.76]}}, "r²SCAN": {"note": "These energies are of the electronic state that the band followed. With the atoms unmoved, the search for lower states lowered the top by 0.35 eV and the end by 0.35 eV. Only the start, top and end were searched.", "distance_along_it_angstrom": [0.0, 0.7, 1.52, 2.21, 2.9, 3.64, 4.39], "uncorrected_energy_eV": [0.0, 0.04, 0.16, 0.43, 2.34, 4.57, 5.15], "lengths_angstrom": {"N10–Hf230": [3.18, 3.06, 2.82, 2.57, 2.45, 2.48, 2.49], "N10–H265": [1.02, 1.02, 1.02, 1.04, 1.44, 2.32, 2.43], "N15–H264": [1.02, 1.02, 1.02, 1.02, 1.02, 1.13, 2.04], "O169–Hf252": [3.03, 2.72, 2.43, 2.31, 2.28, 2.27, 2.27], "Hf178–O186": [3.27, 3.03, 2.71, 2.55, 2.53, 2.52, 2.52], "Hf184–O186": [2.52, 2.79, 2.97, 3.06, 3.07, 3.08, 3.09], "Hf215–O254": [2.9, 2.8, 2.4, 2.3, 2.3, 2.31, 2.32], "Hf226–O233": [2.56, 2.85, 2.87, 2.85, 2.87, 2.87, 2.88], "Hf230–O237": [2.24, 2.35, 2.87, 3.05, 3.08, 3.09, 3.09], "O242–H265": [3.64, 3.63, 3.46, 3.05, 2.5, 2.18, 2.21], "H264–H265": [3.16, 3.09, 2.88, 2.39, 1.73, 1.13, 0.75]}}}, "hydrogen's_vibrations_in_r²SCAN": {"moving_atoms_with_all_others_held": ["H264", "H265"], "harmonic_modes_per_cm": {"start": [771, 876, 940, 1067, 3296, 3363], "top": [236, 374, 433, 551, 811, 4076], "end": [236, 374, 433, 551, 811, 4076]}, "zero_point_energy_to_add_eV": {"barrier": {"H": -0.237, "D": -0.168}, "reverse_barrier": {"H": 0.0, "D": 0.0}, "reaction_energy": {"H": -0.237, "D": -0.168}}}, "rates": {"about": "Estimates as (kT/h) exp(−barrier/kT), with any zero-point term above, and with no entropy or tunnelling. They are for atoms that already lie as at that end, so the supply of a reactant isn't in them. A barrier under 0.15 eV has none, nor has a path with no top between its ends, or an end that is held or that lies over a dip. The isotope ratio is from the harmonic partition functions of the modes above. An error of 0.1 eV is a factor of 18 at 125 °C, and of 6 at 400 °C.", "forward at 125 °C": {"log10_per_second": {"HSE06": -55.3, "HISS": -59.8}, "spread_in_decades": 4.5}, "forward at 400 °C": {"log10_per_second": {"HSE06": -27.2, "HISS": -29.9}, "spread_in_decades": 2.7}}, "electrons_in_HSE06": {"gap of GaN, eV": 3.21, "start": {"iao_charges": {"H264": 0.29, "H265": 0.27, "N15": -0.82, "O242": -0.74}}, "top": {"iao_charges": {"H264": 0.07, "H265": 0.07, "N15": -0.63, "O242": -0.74}, "hirshfeld_spins": {"N45": -0.55, "N15": 0.45, "H265": 0.13}, "localised orbitals over the valence edge of GaN": [{"eV": 1.07, "spin": "up", "filling": 0.0, "largest_shares": {"N45": 0.53, "N15": 0.12}}]}, "end": {"iao_charges": {"H264": 0.0, "H265": 0.08, "N15": -0.56, "O242": -0.75}}}, "ends_in_HSE06": {"start": [{"atom": "H264", "bonds_angstrom": {"N15": 1.015}}, {"atom": "H265", "bonds_angstrom": {"N10": 1.018}}, {"atom": "N15", "bonds_angstrom": {"H264": 1.015, "Ga24": 1.921, "Ga30": 1.952, "Ga16": 1.984}, "bond_angles_degrees": [102.9, 103.9, 109.8, 112.8, 112.9, 113.7]}, {"atom": "O242", "bonds_angstrom": {"Hf196": 2.037, "Hf188": 2.057, "Hf213": 2.097}, "bond_angles_degrees": [111.5, 120.3, 126.3]}], "end": [{"atom": "H264", "bonds_angstrom": {"H265": 0.759}}, {"atom": "H265", "bonds_angstrom": {"H264": 0.759}}, {"atom": "N15", "bonds_angstrom": {"N45": 1.619, "Ga30": 1.942, "Ga16": 2.126, "Ga24": 2.205}, "bond_angles_degrees": [96.7, 98.0, 109.6, 114.8, 116.9, 121.6]}, {"atom": "O242", "bonds_angstrom": {"Hf188": 2.038, "Hf196": 2.059, "Hf213": 2.107}, "bond_angles_degrees": [108.6, 122.5, 125.6]}]}, "near_atoms_in_HSE06_angstrom": {"start": {"H265": [-1.09, 1.9, 0.46], "H264": [-0.11, -1.14, 0.53], "N15": [-0.2, -1.14, 1.54], "O242": [1.07, 0.13, -1.97], "N10": [-1.05, 1.92, 1.47], "Ga24": [-1.53, 0.14, 2.08], "O208": [-2.02, -0.31, -1.78], "N1": [2.09, 1.02, 1.36], "Hf188": [-0.26, -1.41, -2.31], "O189": [1.18, -1.92, -0.86], "Hf213": [2.55, -0.42, -0.6], "Ga16": [1.62, -0.66, 2.17], "O249": [1.46, 2.3, -0.98], "Ga28": [0.8, 2.35, 2.01], "Ga30": [-0.71, -2.98, 1.94], "Hf252": [-3.37, 0.63, -0.68], "O258": [-0.87, -3.12, -1.25], "Hf230": [0.21, 3.87, -0.74], "Hf196": [1.29, 1.8, -3.11], "O169": [-1.89, 3.29, -0.87], "N39": [-1.5, 0.17, 4.0], "O257": [-0.48, 1.06, -4.17], "N14": [0.73, -4.16, 1.29], "N31": [1.59, -0.62, 4.07], "O203": [0.67, -1.65, -4.09], "Ga25": [-2.41, 3.26, 2.0], "Ga60": [-0.19, -1.14, 4.63], "N45": [-0.63, -2.91, 3.93], "O233": [3.38, 2.25, -2.93], "O202": [2.08, 0.57, -4.59], "O240": [0.74, -3.97, -3.12], "Hf263": [-2.07, -4.26, -2.45], "O237": [2.25, 4.69, -1.05], "O186": [1.33, 2.85, -4.95], "Hf215": [-3.74, 3.92, -1.08], "Hf178": [0.1, 5.53, -3.49], "Hf226": [5.5, 0.87, -2.71], "Hf184": [3.58, 1.8, -5.24], "O262": [-5.47, -2.11, -3.42], "O254": [4.85, 4.28, -1.35]}, "top, those over 0.1 Å from the start": {"H265": [0.0, 0.0, 0.0], "H264": [-0.09, -0.67, 0.47], "N15": [-0.25, -1.28, 1.78], "N10": [-1.02, 1.98, 1.3], "Ga24": [-1.53, 0.27, 2.08], "O208": [-1.9, -0.29, -1.75], "Hf188": [-0.15, -1.47, -2.23], "O189": [1.39, -2.13, -1.04], "Hf213": [2.65, -0.54, -0.59], "O249": [1.36, 2.37, -0.89], "Ga30": [-0.77, -3.05, 1.12], "Hf252": [-3.17, 0.88, -0.68], "O258": [-0.8, -3.14, -0.94], "Hf230": [-0.29, 3.47, -0.5], "Hf196": [1.23, 1.83, -3.01], "O169": [-2.35, 2.94, -0.9], "N39": [-1.5, 0.27, 4.0], "N14": [0.77, -4.21, 1.19], "O203": [0.81, -1.74, -4.03], "Ga60": [-0.18, -1.01, 4.64], "N45": [-0.59, -2.73, 3.89], "O233": [3.26, 2.4, -2.86], "O202": [2.03, 0.79, -4.65], "O240": [0.36, -4.28, -2.94], "Hf263": [-1.89, -4.34, -2.45], "O237": [2.49, 4.71, -1.3], "O186": [1.05, 3.2, -4.58], "Hf215": [-4.13, 3.93, -1.05], "Hf178": [0.03, 5.14, -3.35], "Hf226": [5.56, 0.64, -2.58], "Hf184": [3.72, 1.77, -5.18], "O262": [-5.42, -2.05, -3.33], "O254": [5.07, 4.24, -1.26]}, "end, those over 0.1 Å from the start": {"H265": [-0.08, -0.19, 0.02], "H264": [-0.2, -0.79, 0.47], "N15": [-0.34, -1.69, 2.29], "O242": [1.07, 0.1, -1.85], "N10": [-1.02, 1.91, 1.32], "O208": [-1.92, -0.31, -1.76], "N1": [2.01, 0.9, 1.43], "Hf188": [-0.16, -1.49, -2.23], "O189": [1.39, -2.15, -1.05], "Hf213": [2.6, -0.54, -0.55], "Ga16": [1.58, -0.78, 2.28], "O249": [1.4, 2.36, -0.88], "Ga30": [-0.79, -3.12, 1.06], "Hf252": [-3.17, 0.86, -0.67], "O258": [-0.81, -3.17, -0.94], "Hf230": [-0.28, 3.42, -0.48], "Hf196": [1.23, 1.79, -3.0], "O169": [-2.35, 2.91, -0.89], "N39": [-1.5, 0.31, 4.05], "N14": [0.78, -4.27, 1.16], "N31": [1.64, -0.53, 4.15], "O203": [0.81, -1.75, -4.02], "Ga60": [-0.15, -0.91, 4.71], "N45": [-0.54, -2.5, 3.68], "O233": [3.29, 2.32, -2.87], "O202": [2.02, 0.78, -4.65], "O240": [0.35, -4.32, -2.94], "Hf263": [-1.89, -4.37, -2.47], "O237": [2.5, 4.69, -1.35], "O186": [1.05, 3.21, -4.54], "Hf215": [-4.13, 3.9, -1.06], "Hf178": [0.02, 5.09, -3.32], "Hf226": [5.54, 0.61, -2.57], "Hf184": [3.72, 1.76, -5.16], "O262": [-5.44, -2.01, -3.31], "O254": [5.08, 4.23, -1.27]}}, "run_times": ["r²SCAN relaxation in our DFT code (263 atoms): 176 s on 16 vCPUs (AMD EPYC).", "r²SCAN single point with a search for lower states in our DFT code, 3 runs (263 to 264 atoms): 182 to 593 s each on 32 vCPUs (AMD EPYC).", "sketches of the reaction's routes from a model of springs: 5 s on 2 vCPUs (AMD EPYC).", "searches for saddles and their ends with a learned potential, and not DFT (264 atoms): 71 s on one shared H100.", "r²SCAN single point in our DFT code, 3 runs (264 atoms): 109 to 166 s each on 16 vCPUs (AMD EPYC, Intel Xeon).", "r²SCAN relaxation of a reaction's end in our DFT code, 7 runs (264 atoms): 168 to 925 s each on 16 vCPUs (AMD EPYC, AMD EPYC 9755, Intel Xeon, Intel Xeon 6975P-C).", "r²SCAN elastic band in our DFT code (264 atoms): 840 s on 32 vCPUs (AMD EPYC 9755).", "r²SCAN relaxation of a reaction's end in our DFT code (262 atoms): 16 s on one H100.", "r²SCAN single point with a search for lower states in our DFT code (262 atoms): 17 s on one H100.", "HSE06 single point with a search for lower states in our DFT code, 2 runs (263 to 264 atoms): 1,140 to 2,542 s each on 32 vCPUs (AMD EPYC).", "HSE06 single point with a search for lower states in our DFT code, 5 runs (262 to 264 atoms): 58 to 87 s each on one H100.", "HSE06 relaxation in our DFT code (263 atoms): 33 s on one H200.", "HSE06 relaxation of a reaction's end in our DFT code, 4 runs (262 to 264 atoms): 466 to 919 s each on 32 vCPUs (AMD EPYC).", "HSE06 elastic band in our DFT code (264 atoms): 239 s on one H100.", "HISS single point with a search for lower states in our DFT code, 4 runs (262 to 264 atoms): 76 to 100 s each on one H100.", "HISS single point with a search for lower states in our DFT code (263 atoms): 1,463 s on 32 vCPUs (AMD EPYC).", "r²SCAN displacements of hydrogen in our DFT code, 2 runs (264 atoms): 518 to 540 s each on 16 vCPUs (AMD EPYC, Intel Xeon)."]}